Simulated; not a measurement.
{"formula": "C8H8Br2", "space_group": "P2_1/c", "property": "band gap", "method": {"name": "HSE06, without phonons or spin–orbit coupling, but for the values that name the coupling", "program": "dft", "known_error": ""}, "notes": ["Coordinates of k are in the reciprocal axes of the conventional cell."], "values": {"band_gap_eV": 3.93, "gap_type": "indirect", "valence_top_at": "zone-boundary point k = (0.5, 0.5, −0.5)", "conduction_bottom_at": "zone-boundary point k = (0.5, 0, 0)", "least_direct_gap_eV": 4.07, "least_direct_gap_at": "zone-boundary point k = (0.5, 0, 0)", "band_gap_with_spin_orbit_eV": 3.9}, "structure": {"cell": {"a": 8.66, "b": 4.5, "c": 10.455, "beta": 100.62}, "sites": [["C", "4e", 0.0191, 0.1992, 0.1033], ["C", "4e", 0.1304, 0.6521, 0.4708], ["C", "4e", 0.1481, 0.0491, 0.0743], ["C", "4e", 0.2675, 0.6821, 0.9418], ["H", "4e", 0.0345, 0.1425, 0.683], ["H", "4e", 0.2357, 0.4802, 0.8862], ["H", "4e", 0.264, 0.0884, 0.1316], ["H", "4e", 0.3565, 0.6381, 0.0276], ["Br", "4e", 0.3836, 0.5784, 0.3285]], "relaxed_in": "r²SCAN+rVV10", "starting_structure": "a measured one from the Crystallography Open Database"}, "ground_state": {"method": "r²SCAN+rVV10", "program": "dft", "energy_above_hull_meV_per_atom": 106, "band_gap_eV": 3.23, "magnetic_order": "none"}, "notes_on_the_results": {"notes": ["The gap with spin–orbit coupling is HSE06's, less the 0.03 eV that the coupling takes from the gap in r²SCAN on this structure.", "The remaining notes are on the crystal's structure and ground state.", "Its volume ends 7% smaller than in the measured structure from which it began. The calculation leaves out thermal and zero-point expansion."]}, "run_times": {"this_property": ["HSE06 single point with band energies (36 atoms, 18 k-points, bands at 8 k-points): 37 s on 16 vCPUs (Intel Xeon).", "r²SCAN single point (36 atoms, 30 k-points): 14 s on 4 vCPUs (Intel Xeon).", "r²SCAN single point (36 atoms, 96 k-points): 18 s on 16 vCPUs (AMD EPYC).", "r²SCAN single point with band energies, 2 runs (36 atoms, 30 k-points): 8 s (bands at 72 k-points) and 15 s (bands at 37 k-points) on 16 vCPUs.", "r²SCAN+SOC single point with band energies (36 atoms, 30 k-points, with a search for the band edges over many further k-points): 30 s on 16 vCPUs (Intel Xeon).", "Together these used 30 vCPU-minutes.", "Of these, the runs added for a study of the band edges with spin–orbit coupling (methods run: r²SCAN, r²SCAN+SOC) used 20 vCPU-minutes.", "A calculation may also rest on runs that weren't added for it."]}}